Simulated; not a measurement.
{"formula": "Ru2ZnSn", "space_group": "Fm-3m", "property": "Mössbauer parameters", "of": {"nucleus": "119Sn"}, "method": {"name": "r²SCAN", "program": "our DFT code", "known_error": "In our tests its isomer shifts missed 27 measured ones by 0.12 mm/s on average, and its splittings were typically a quarter off, and too large for tin(II)."}, "notes": ["The parameters are for atoms at rest. Velocities are for the γ ray of 23.87 keV.", "The hyperfine field rests on the calculated magnetic order, leaves out its orbital and dipolar parts, and isn't given as a value. At Sb in Pd₂MnSb it was 15% too large (Phys. Rev. C 13, OSTI 7362589).", "The isomer shift is against CaSnO₃ or SnO₂, from the density at the nucleus by a straight line that is fitted to the measured shifts of 27 sites. How well it ranks similar crystals hasn't been tested.", "The values leave out spin–orbit coupling."], "caution": "The crystal's structure or ground state is in some doubt; see the notes after the results.", "values": {"sites": {"Sn": {"isomer_shift_mm_per_s": 1.22, "quadrupole_splitting_mm_per_s": 0, "contact_hyperfine_field_T": null}}}, "structure": {"cell": {"a": 6.202}, "sites": [["Ru", "8c", 0.25, 0.25, 0.25], ["Zn", "4a", 0, 0, 0], ["Sn", "4b", 0.5, 0.5, 0.5]], "relaxed_in": "r²SCAN", "starting_structure": "a calculated one from the Alexandria database"}, "ground_state": {"method": "r²SCAN", "program": "our DFT code", "energy_above_hull_meV_per_atom": 74, "magnetic_order": "ferromagnetic", "kind_of_order_is_decided_in_this_method": false}, "repeats": [{"of": "a Mössbauer calculation", "report": ["Where the record gives no value, any figure that this repeat has for it isn't a value either.", "Mössbauer parameters of ¹¹⁹Sn, by VASP in r²SCAN, for the crystal at rest. Every atom is held where it was in our DFT code's calculation of the quadrupole splitting.", "Sn: no quadrupole splitting.", "By ABINIT in r²SCAN, with every atom held where it was in our DFT code's calculation, the isomer shift of ¹¹⁹Sn is +1.23 mm/s at Sn. ABINIT freezes the core electrons, so it has a straight-line calibration of its own, which misses 27 measured sites by 0.12 mm/s on average.", "ABINIT's shift is for our DFT code's structure, and comes from a line of its own, fitted to nearly the same measured crystals. The number of sites follows from the structure, which the repeat holds, so it isn't checked."]}], "notes_on_the_results": {"notes": ["At Sn the calculation gives a contact hyperfine field of −5.8 T, counted as positive along the crystal's net spin moment.", "By Löwdin's projections, Sn's valence shell holds 1.28 s and 2.89 p electrons. These counts move charge from anions to cations, so they compare only between sites with like neighbours, and to about 0.03 electron. In a few test crystals an s electron was worth about +3.6 mm/s of shift, and a p electron −0.4.", "The remaining notes are on the crystal's structure and ground state.", "The magnetic order is undecided, since the lowest states are too close to rank with confidence. DFT often gives a metal weak moments that the real one lacks, so this one's may not be real."]}, "run_times": {"this_property": ["Our DFT code, r²SCAN single point with electric field gradients (4 atoms, 26×26×26 k-mesh, spin-polarised): 52 s on 16 vCPUs (Intel Xeon).", "Our DFT code, r²SCAN single point with electric field gradients (4 atoms, 19×19×19 k-mesh, spin-polarised): 84 s on 4 vCPUs (Intel Xeon).", "Our DFT code, r²SCAN single point (4 atoms, 15×15×15 k-mesh, spin-polarised): 50 s on 4 vCPUs (Intel Xeon).", "Together these used 23 vCPU-minutes."]}}